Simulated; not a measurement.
{"formula": "LiVO2", "space_group": "C2/m", "property": "dielectric response", "method": {"name": "r²SCAN+U (U = 1 eV on V) finite displacements for the vibrations and the Born charges, by forces and Berry phases, and HSE06 perturbation theory for the electronic permittivity, at 0 K, in its magnetic order", "program": "dft", "known_error": "In our tests of this method on magnetic insulators in which HSE06 gave a value, most of them with a U, the electronic permittivity was typically 5% from the measured one (12 crystals, whose mean errors reached 10%), and the static one typically 7% (15, many measured at room temperature, whose mean errors reached 21%)."}, "notes": ["Perturbation theory here doesn't take r²SCAN with spin, so the electronic permittivity is HSE06's, on the same structure.", "The indices and the reflectance, at normal incidence, hold well below the gap and above the vibrations, and the polarisability is by Clausius and Mossotti's relation. A single permittivity is a mean over directions, and the single index and the reflectance follow from the mean electronic permittivity. The principal indices are listed lowest first, and the birefringence is their spread.", "Tensors have x along a and y in the plane of a and b, and a Born tensor is that of the atom at its site's listed position, with a row for each direction of the field.", "The listed frequencies are harmonic, at Γ and transverse, with each degenerate set given once. Stability away from Γ wasn't calculated.", "The remaining notes are on the crystal's structure and ground state.", "In our tests on oxides, the gap in r²SCAN with a U missed measured ones by 0.5 eV on average, and was about as often too wide as too narrow.", "r²SCAN+U can choose the wrong magnetic order, or give one to a crystal that really has none.", "With a U, an order of the d orbitals can distort a crystal far more than it really does."], "caution": "Some of these results are doubtful; see the notes after them.", "values": {"static_permittivity": 13.9, "electronic_permittivity": 4.41, "ionic_permittivity": 9.46, "refractive_index": 2.1, "principal_refractive_indices": [1.823, 2.155, 2.294], "birefringence": 0.471, "reflectance_below_the_gap": 0.126, "electronic_polarisability_Å3_per_formula_unit": 4.54, "static_permittivity_tensor": [[13.6, 0, 0.2], [0, 17.0, 0], [0.2, 0, 11.0]], "electronic_permittivity_tensor": [[4.64, 0, 0.08], [0, 5.26, 0], [0.08, 0, 3.33]], "born_charges_e": [{"site": "Li", "mean": 1.24, "tensor": [[1.07, 0, 0.03], [0, 1.06, 0], [0, 0, 1.58]]}, {"site": "V", "mean": 3.05, "tensor": [[3.25, 0, 0.11], [0, 4.06, 0], [0.13, 0, 1.84]]}, {"site": "O", "mean": -2.14, "tensor": [[-2.16, 0, -0.07], [0, -2.56, 0], [-0.07, 0, -1.71]]}], "infrared_active_frequencies_cm-1": [233, 233, 372, 428, 470, 576], "permittivity_that_each_adds": [1.33, 0.95, 2.48, 2.98, 1.65, 0.07], "other_optical_frequencies_cm-1": [388, 393, 595], "highest_polar_longitudinal_frequency_cm-1": 718}, "structure": {"cell": {"a": 5.087, "b": 2.905, "c": 5.153, "beta": 110.09}, "sites": [["Li", "2a", 0, 0, 0], ["V", "2d", 0, 0.5, 0.5], ["O", "4i", 0.2402, 0, 0.7315]], "relaxed_in": "r²SCAN+U (U = 1 eV on V)", "starting_structure": "a calculated one from the Materials Project"}, "ground_state": {"method": "r²SCAN+U", "program": "dft", "energy_above_hull_meV_per_atom": 0, "magnetic_order": "antiferromagnetic", "kind_of_order_is_decided_in_this_method": false}, "notes_on_the_results": {"notes": ["Of the 9.46 that the ions add to the mean permittivity, 2.98 comes from the vibration at 428 cm⁻¹ (kinetic energy 63% O and 36% V), 2.48 from that at 372 cm⁻¹ (67% Li and 31% O) and 1.65 from that at 470 cm⁻¹ (62% O and 38% V). The lowest vibration that adds 0.1 or more is at 233 cm⁻¹ (92% Li), and adds 1.33. The polar vibrations' mean frequency, weighted by what each adds and taken over inverse squares, is 336 cm⁻¹.", "The lowest optical vibration's kinetic energy is 92% Li, and the highest one's 100% O.", "Where the gap without exact exchange is narrow or closed, as it is here, HSE06's electronic permittivity can be far off.", "The structure's symmetry forbids piezoelectricity.", "For comparison, the crystal was relaxed again and calculated wholly in PBEsol, with a U of 2.4 eV on V. Its volume there is 1.0% smaller. Its gap on the k-mesh is then 0.97 eV. That gives a mean electronic permittivity of 5.85 and a static one of 15.2, with the lowest vibration at 232 cm⁻¹. That relaxation, and any run in PBEsol with phonons or Berry phases, count in this record's times, but not in its values.", "The remaining notes are on the crystal's structure and ground state.", "The crystal's relaxation began in space group R-3m with 4 atoms in the primitive cell, and didn't keep that symmetry.", "The magnetic order is undecided, since the states that were compared may fill their orbitals differently."]}, "run_times": {"this_property": ["r²SCAN+U finite-difference Γ-point phonons with their ground state (8 atoms, 324 k-points, spin-polarised): 61 s on 16 vCPUs (AMD EPYC).", "r²SCAN+U single point with Berry-phase polarisation, 9 runs (8 atoms, 728 k-points, spin-polarised): 10 to 25 s each on 16 vCPUs (AMD EPYC), summing to 2.9 min.", "HSE06 single point (8 atoms, 120 k-points, spin-polarised): 88 s on 16 vCPUs (AMD EPYC).", "HSE06 DFPT permittivity and Born charges with their ground state (8 atoms, 120 k-points, further k-points of its own for the field's response, spin-polarised): 84 s on 16 vCPUs (AMD EPYC).", "PBEsol+U single point, 5 runs (8 atoms, spin-polarised): from 6 s (80 k-points, light settings) to 13 s (560 k-points) on 4 vCPUs (AMD EPYC), summing to 41 s.", "PBEsol+U search for the lowest filling of the orbitals, 2 runs (8 atoms, 45 k-points, spin-polarised, light settings): 2 to 10 s each on 4 vCPUs (AMD EPYC).", "PBEsol+U relaxation (8 atoms, 120 k-points, spin-polarised, 8 steps): 15 s on 4 vCPUs (AMD EPYC).", "PBEsol+U single point with band energies (8 atoms, 560 k-points, bands at 446 k-points, spin-polarised): 12 s on 16 vCPUs (AMD EPYC).", "PBEsol+U single point with band energies, 2 runs (8 atoms, 560 k-points, spin-polarised): 13 s (bands at 33 k-points) and 14 s (bands at 23 k-points) on 4 vCPUs (AMD EPYC).", "PBEsol+U DFPT Γ-point phonons, permittivity and Born charges with their ground state (8 atoms, 324 k-points, further k-points of its own for the field's response, spin-polarised): 31 s on 16 vCPUs (AMD EPYC).", "Together these used 2.1 vCPU-hours."]}}